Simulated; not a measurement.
{"formula": "ZnGa2Se4", "space_group": "I-4", "property": "point defect", "of": {"defect": "Zn on Ga's site", "site": ["Ga", "2b", 0, 0, 0.5]}, "method": {"name": "r²SCAN supercell at one k-point, searched from several starting structures in PBEsol, corrected for its size, and set against HSE06's band edges", "program": "VASP 6.6.1, with our DFT code for the band edges and the permittivity, and pydefect 0.10.1 for the correction", "known_error": "This sort of defect wasn't checked systematically, but donors' levels deeper than 0.1 eV were 0.4 eV from measured ones on average, and anion vacancies' 0.6 eV, and localised holes were up to 0.8 eV too deep; formation energies were 0.5 eV off for Schottky and Frenkel pairs, nearly all in halides, and a like calculation of neutral oxygen vacancies was 0.8 eV off."}, "notes": ["Charges from +1 to −1 were calculated, in a supercell of 56 atoms whose images lie 11.1 Å apart. There, at one mean-value k-point, away from Γ, VASP relaxed nine defect structures with PBEsol, and then, with r²SCAN, the best at each charge that the defect held. A relaxation stops, often at its first step in the second functional, once it is predicted to gain under 4 meV more in the first or 8 meV in the second, and that gain is counted. One that runs out of steps may have up to 50 meV left. The size correction (after Kumagai and Oba) uses a static permittivity of 9.6 to 10.1 by axis. Of two sites it is on the one that is lowest at a charge of −1, by 0.01 eV in PBEsol. Its other charges were started only there, and on another site its levels may differ.", "The remaining notes are on the crystal's structure and ground state.", "The gap in r²SCAN is typically 20 to 30% too narrow, by our tests."], "caution": "Some of these results are doubtful; see the notes after them.", "structure": {"cell": {"a": 5.569, "c": 10.929}, "sites": [["Zn", "2a", 0, 0, 0], ["Ga", "2b", 0, 0, 0.5], ["Ga", "2c", 0, 0.5, 0.25], ["Se", "8g", 0.2362, 0.257, 0.6322]], "relaxed_in": "r²SCAN", "starting_structure": "a calculated one from the Materials Project"}, "values": {"host_band_gap_eV": 2.52, "stable_charges": [0, -1], "further_charges_may_be_stable": true, "transition_levels": [{"charges": "0/-1", "above_valence_band_eV": 0.49, "below_conduction_band_eV": 2.03}], "formation_energy_with_fermi_level_at_valence_band_top_eV": {"+1": 1.5, "0": 0.95, "-1": 1.44}, "formation_energy_with_fermi_level_in_mid_gap_eV": 0.18, "growth_for_these_energies": {"favours_the_defect": "most", "chemical_potentials_from_elements_at_0_K_eV": {"Zn": -1.7, "Ga": -1.85}, "in_equilibrium_with": ["elemental Se", "solid ZnSe from the Materials Project"]}, "opposite_growth": {"chemical_potentials_from_elements_at_0_K_eV": {"Zn": -1.13, "Ga": -0.64}, "in_equilibrium_with": ["solid Ga₇Se₁₀ (structure by analogy)", "solid GaSe from the Materials Project"], "adds_to_formation_energy_eV": 0.65}, "unpaired_electrons": {"0": 1, "-1": 0}, "capture_of_a_carrier": {"charge_before": 0, "captures": "electron", "zero_phonon_line_eV": 2.03, "relaxation_energy_eV": 0.37, "mean_phonon_energy_meV": 18, "huang_rhys_factor": 20.0, "classical_barrier_to_nonradiative_capture_eV": 1.88, "emission_peak_if_radiative_eV": 1.66, "emission_width_at_300_K_eV": 0.33}}, "ground_state": {"method": "r²SCAN", "program": "our DFT code", "energy_above_hull_meV_per_atom": 0, "magnetic_order": "none"}, "notes_on_the_results": {"notes": ["Aligned by the mean electrostatic potential, HSE06's valence-band top lies 0.28 eV below r²SCAN's, and its conduction-band bottom 0.21 eV above r²SCAN's, whose gap is 2.02 eV with the supercell's settings. Unless it is said below, a deep level stays put while those edges move, so its depth changes by that edge's shift.", "At the level (0/−1) the hole is localised on a single Se (one with 1 Ga and 2 Zn neighbours), though it is at the point of spreading. Its energy is taken from the orbital that it empties, in the distorted cell with that orbital filled, since r²SCAN would spread it out, and moves with the valence-band top from r²SCAN to HSE06. It isn't known whether the defect can turn positive, since no starting structure put a second hole into the first one's distortion.", "At a charge of −1, it has 4 Se at 2.43 Å, where Ga had 4 Se at 2.42 Å. At a charge of 0 the defect has the localised hole. 48% of its orbital is on one Se, with 20% in all on two more Se nearby. The first Se's bond to Ga, of 2.38 Å, lengthens by 0.05 Å, and its 2 bonds to Zn, of 2.43 Å, lengthen by between 0.05 and 0.10 Å. The Se moves 0.26 Å relative to those neighbours.", "At a charge of +1 it or the atoms near it can rearrange, but the best such structure that was found misses being stable by 0.54 eV where it comes nearest: it has 4 Se at 2.34 to 2.52 Å, where Ga had 4 Se at 2.42 Å, and lies 0.6 Å off the site, and 2 Se atoms have moved 0.7 to 0.8 Å off their sites, and two Se have formed a bond of 2.45 Å.", "At a charge of 0 the defect can capture an electron from the conduction-band bottom, which frees 2.03 eV. The atoms then move, by 3.7 amu^½ Å in mass-weighted distance, and give 0.37 eV to phonons, so the emission peaks at 1.66 eV. Of that relaxation, 0.09 eV is the correction for the cell's size, mostly for the ions' polarisation beyond it. The motion and its forces are only those within the cell. By the forces that set off that motion, the phonons' mean energy is 18 meV, and so the Huang–Rhys factor is 20. That makes the band 0.19 eV wide at half its height in the cold, and 0.33 eV at 300 K. The two states' parabolas cross 1.9 eV up, which is the classical barrier to capture without light. Any error in HSE06's gap passes into these energies. Stiff modes rule the phonons' mean energy, so the Huang–Rhys factor is a lower bound. In our tests in GaN, this method's emission peaks were 0.15 to 0.9 eV too low.", "With the Fermi level less than 1.07 eV below the conduction-band bottom its energy is below zero, so it would form until it had pushed the Fermi level back.", "Only the nearest neighbours are listed, so longer bonds may be left out. HSE06 often makes so wide a gap too narrow, by a few tenths of an eV or, in the widest, by over 2 eV, so levels may lie further from one edge or both than is given, and one just inside the true gap may be missed. The edges' error also passes into the formation energies of charged states, and of those with a shallow or localised carrier."]}, "run_times": {"this_property": ["Our DFT code, r²SCAN single point (7 atoms, 4×4×4 k-mesh): 7 s on 4 vCPUs (AMD EPYC).", "Our DFT code, HSE06 single point with band energies (7 atoms, 4×4×4 k-mesh, bands at 2 k-points): 37 s on 16 vCPUs (AMD EPYC).", "Our DFT code, r²SCAN single point with band energies (7 atoms, 128 k-points, bands at 4 k-points): 13 s on 4 vCPUs (AMD EPYC).", "Our DFT code, r²SCAN DFPT Γ-point phonons, permittivity and Born charges with their ground state (7 atoms, 5×5×5 k-mesh, further k-points of its own for the field's response): 41 s on 16 vCPUs (AMD EPYC).", "pydefect, finite-size charge corrections, 11 runs: 1 to 4 s each on 4 vCPUs (AMD EPYC), summing to 25 s.", "Its runs, timed or not, include those on the perfect crystal, and any on an element, but not those behind its hull of competing phases."]}}